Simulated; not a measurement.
{"material": "amorphous SiO₂/largely crystalline HfO₂ with an oxide layer of 50% Ge and 50% Sr", "family": "dipole layers between amorphous silica and largely crystalline hafnia", "design": {"dopant": "Ge", "codopant": "Sr", "share": 50}, "added_cations_1e14_per_cm2": {"Ge": 3.63, "Sr": 3.63}, "method": "Learned potentials made this structure. NEP89 quenched the two films, and PET-MAD relaxed them, and then, with every mass set to 25 u, melted the middle of the stack at 5000 K, held it at 3200 K for 4.5 ps, cooled it to 1400 K in 9 ps and then to 100 K, and relaxed it. r²SCAN at 500 eV (PAW, Γ point, dipole correction) then relaxed it for up to 12 steps, towards 0.12 eV/Å. Atoms tagged 0 stayed where the potentials put them, and those tagged 2 moved as one body. The undoped stacks' and crystalline oxides' values were calculated beforehand in the DFT code, with the same PAW files. A threshold shift is the vacuum step of a blank, which is the same stack with a layer of HfO₂, less this stack's.", "check_against_measurements": "This method missed its check: for six elements, differences between mean shifts were 0.32 V off, where 0.25 was allowed and predicting no change gives 0.44. That supports a large change's direction, and not its size. The other quantities are unchecked. No measured shift was compared for Ge. Measured with Sr alone, in other stacks: the most negative of five caps of unknown dose (Kirsch et al., Applied Physics Letters, 2008), whose shifts were 0.25 to 0.6 V in size (Sivasubramani et al., VLSI Symposium 2007).", "limits": "There is no silicon channel, gate metal or fixed charge, and the layer was put at the interface by hand. The potentials have no explicit long-range electrostatics. PET-MAD's energies favour large dipoles more than r²SCAN's do, so it probably exaggerates differences between layers. The slab's free faces can set its gap. The melt's height is fixed by an assumed volume for each oxide, which the added thickness mostly repeats.", "note": "This is one small glass. Its step scatters from glass to glass by 0.6 to 1.2 V, depending on the layer, so only the mean of many is a prediction. A state's shares are as the DFT code divides it among the atoms, and another division would give other shares.", "zero_of_the_shifts": "The blank only adds HfO₂ to HfO₂, which should shift nothing, yet its vacuum step lies 0.26 ± 0.05 V from that of the stack with no layer, for an unknown cause. So the zero of these shifts is unsure by about that much, and those from the blank were mostly more negative than the measured ones.", "threshold_shift_of_all_cells_V": {"mean": -0.64, "standard_error": 0.074, "cells": 128, "mean_from_the_stack_with_no_layer": -0.375}, "r2SCAN": {"vacuum_step_hafnia_less_silica_eV": -2.138, "slab_gap_eV": 2.358, "highest_filled_state_shares": {"O": 0.95, "Si": 0.05, "Hf": 0.0, "Sr": 0.0, "Ge": 0.0}, "lowest_empty_state_shares": {"O": 0.39, "Si": 0.0, "Hf": 0.61, "Sr": 0.0, "Ge": 0.0}, "threshold_shift_V": 1.37, "largest_force_left_eV_per_angstrom": 0.088, "dopants": {"Ge": {"effective_coordination_number": 4.21, "oxygen_bond_angstrom": 1.77, "share_of_its_oxygens_on_Si": 0.6, "share_of_its_oxygens_on_Hf": 0.2}, "Sr": {"effective_coordination_number": 5.65, "oxygen_bond_angstrom": 2.584, "share_of_its_oxygens_on_Si": 0.6, "share_of_its_oxygens_on_Hf": 0.4}}, "Si_O_Si_bridges": 39, "oxygens_on_one_Si": 17, "O_O_bonds": 0}, "structure_from_the_learned_potentials": {"cell_angstrom": [10.5, 10.5, 29.0], "elements": "O Si Si O O Si Si O O Si O O O O O O Si Si O O O O O Si O O O O O Si O O Si Si Si O O O O O Si O Si O O Si O Si O O O O O O Si Si Si O Si O Si O O O O O Si Si Si O O O O O Hf O O O O O Hf O Hf O Hf O O O O Hf O O O O O Hf O Hf Hf O Hf O O Hf Hf O O O O Hf O O Hf O O Hf Hf O Hf Hf O Hf Hf O O O Hf O O O O Hf O Hf O O Hf Hf O O O O O O O O Sr O O O Ge O O Sr Ge Sr Sr O O O Ge O O Ge", "tags": "10001001011011011111001100001111101001110010110010011001110010110010011122221221212122121122222112222121121211221221121211111121211221122211111111111111111111111111", "positions_angstrom": [[4.078, 2.534, 12.14], [0.858, 0.258, 6.464], [0.683, 7.931, 6.116], [0.767, 7.976, 7.746], [9.025, 4.021, 15.729], [5.648, 7.048, 6.37], [1.409, 3.101, 6.529], [4.247, 7.04, 12.199], [6.904, 7.275, 5.318], [4.34, 0.966, 12.565], [2.873, 0.256, 12.491], [8.52, 2.298, 7.991], [6.846, 3.107, 12.502], [7.947, 10.081, 11.128], [2.857, 6.079, 7.835], [4.817, 1.051, 14.113], [2.598, 6.711, 12.135], [6.528, 0.055, 10.504], [9.127, 7.602, 11.034], [2.267, 8.485, 9.464], [10.346, 3.455, 6.27], [1.143, 9.414, 5.582], [0.753, 2.663, 14.711], [0.126, 6.721, 15.863], [4.306, 6.373, 5.714], [8.108, 4.556, 6.77], [7.948, 8.412, 7.403], [8.141, 2.042, 5.518], [10.382, 7.147, 14.294], [7.694, 2.617, 9.34], [8.415, 5.185, 11.696], [3.759, 9.171, 14.377], [5.129, 6.476, 10.951], [8.178, 8.204, 5.782], [9.292, 9.203, 11.118], [1.36, 10.481, 7.986], [1.685, 6.778, 5.588], [1.316, 2.065, 10.519], [6.236, 9.437, 9.371], [2.319, 5.557, 13.179], [8.206, 0.493, 6.072], [6.148, 6.028, 7.518], [8.303, 3.597, 11.99], [6.993, 0.261, 7.166], [2.221, 6.225, 10.595], [2.472, 9.502, 13.439], [1.627, 2.932, 8.116], [8.802, 3.104, 6.595], [10.226, 9.572, 9.835], [5.395, 8.51, 7.1], [6.852, 3.969, 9.021], [8.698, 2.865, 10.603], [4.465, 7.008, 9.587], [9.749, 0.4, 6.586], [2.838, 5.842, 6.242], [2.262, 1.979, 9.282], [8.125, 6.412, 10.685], [5.062, 4.854, 11.058], [6.639, 9.308, 7.835], [1.596, 1.596, 5.896], [9.686, 2.889, 14.759], [2.412, 4.269, 5.956], [6.648, 6.979, 11.02], [6.682, 1.473, 9.781], [9.667, 7.594, 5.592], [8.064, 9.692, 5.077], [2.876, 6.966, 9.249], [0.899, 9.18, 8.837], [7.376, 5.182, 8.087], [8.312, 6.035, 9.114], [9.362, 3.231, 13.153], [3.687, 1.43, 9.168], [4.653, 6.543, 22.112], [4.323, 8.292, 23.923], [3.174, 10.042, 23.497], [7.132, 4.793, 23.876], [9.262, 6.649, 16.833], [9.576, 8.295, 23.92], [7.174, 10.046, 21.917], [8.846, 1.548, 15.204], [0.51, 1.293, 22.39], [0.839, 8.037, 16.522], [5.767, 4.792, 22.398], [8.521, 8.264, 19.396], [3.177, 3.042, 23.494], [1.879, 4.798, 23.873], [3.195, 1.336, 20.074], [7.18, 6.537, 21.915], [5.963, 3.021, 18.237], [7.364, 10.038, 19.765], [4.65, 3.043, 22.104], [4.649, 10.045, 22.112], [9.901, 6.546, 22.107], [1.878, 1.293, 23.863], [9.575, 4.798, 23.923], [1.978, 10.181, 19.834], [3.579, 9.694, 18.827], [8.43, 6.543, 23.5], [5.765, 1.295, 22.402], [9.573, 1.288, 23.918], [8.428, 3.044, 23.505], [5.039, 8.634, 16.361], [1.925, 3.047, 21.91], [2.065, 3.098, 19.786], [4.683, 4.836, 18.494], [7.18, 3.043, 21.919], [0.693, 1.387, 20.235], [9.901, 3.047, 22.115], [0.713, 3.055, 18.099], [9.954, 1.384, 18.558], [9.895, 10.043, 22.102], [7.134, 8.292, 23.869], [9.785, 4.653, 17.584], [1.925, 10.04, 21.91], [1.929, 6.542, 21.91], [7.366, 3.069, 19.676], [7.343, 6.53, 19.793], [4.319, 1.297, 23.922], [4.95, 8.296, 18.307], [3.177, 6.542, 23.498], [3.275, 4.762, 20.004], [4.622, 1.256, 18.62], [1.952, 6.33, 19.843], [3.51, 6.862, 18.625], [0.792, 4.667, 20.362], [8.661, 2.864, 18.055], [0.516, 4.797, 22.396], [4.391, 4.865, 16.588], [1.882, 8.295, 23.867], [8.54, 1.22, 19.971], [1.028, 8.295, 20.137], [8.428, 10.042, 23.499], [7.131, 1.297, 23.878], [10.277, 8.201, 18.219], [6.031, 8.318, 20.242], [4.321, 4.788, 23.917], [0.514, 8.296, 22.392], [5.763, 8.294, 22.398], [6.097, 6.508, 18.258], [6.052, 10.149, 18.338], [6.111, 4.774, 20.252], [6.026, 1.338, 20.252], [0.637, 10.149, 18.335], [3.466, 3.008, 18.286], [8.857, 9.204, 15.081], [4.12, 0.94, 16.634], [1.444, 3.349, 12.396], [2.028, 8.184, 12.577], [0.422, 6.333, 18.6], [9.997, 9.531, 12.507], [8.226, 0.071, 15.923], [8.733, 10.402, 17.608], [5.086, 4.474, 14.038], [2.509, 3.321, 16.108], [4.814, 10.252, 15.493], [6.336, 3.026, 15.63], [4.108, 6.577, 14.916], [0.854, 5.305, 16.16], [6.552, 0.354, 15.685], [8.502, 5.003, 19.247], [5.227, 3.84, 12.461], [1.21, 9.837, 14.411], [5.408, 0.155, 11.653], [10.268, 8.895, 14.096]]}, "structure_after_r2SCAN": {"cell_angstrom": [10.5, 10.5, 29.0], "elements": "O Si Si O O Si Si O O Si O O O O O O Si Si O O O O O Si O O O O O Si O O Si Si Si O O O O O Si O Si O O Si O Si O O O O O O Si Si Si O Si O Si O O O O O Si Si Si O O O O O Hf O O O O O Hf O Hf O Hf O O O O Hf O O O O O Hf O Hf Hf O Hf O O Hf Hf O O O O Hf O O Hf O O Hf Hf O Hf Hf O Hf Hf O O O Hf O O O O Hf O Hf O O Hf Hf O O O O O O O O Sr O O O Ge O O Sr Ge Sr Sr O O O Ge O O Ge", "tags": "10001001011011011111001100001111101001110010110010011001110010110010011122221221212122121122222112222121121211221221121211111121211221122211111111111111111111111111", "positions_angstrom": [[4.197, 2.451, 12.147], [0.858, 0.258, 6.464], [0.683, 7.931, 6.116], [0.767, 7.976, 7.746], [9.232, 3.878, 15.722], [5.648, 7.048, 6.37], [1.409, 3.101, 6.529], [4.328, 6.956, 12.214], [6.904, 7.275, 5.318], [4.441, 0.894, 12.601], [2.975, 0.187, 12.569], [8.52, 2.298, 7.991], [6.983, 3.073, 12.52], [8.004, 10.04, 11.198], [2.857, 6.079, 7.835], [4.949, 0.984, 14.144], [2.681, 6.624, 12.162], [6.608, 0.025, 10.532], [9.178, 7.575, 11.029], [2.255, 8.459, 9.481], [10.346, 3.455, 6.27], [1.143, 9.414, 5.582], [0.93, 2.533, 14.659], [0.33, 6.564, 15.792], [4.306, 6.373, 5.714], [8.108, 4.556, 6.77], [7.948, 8.412, 7.403], [8.141, 2.042, 5.518], [10.504, 7.01, 14.247], [7.719, 2.631, 9.345], [8.463, 5.181, 11.709], [3.896, 9.078, 14.413], [5.181, 6.421, 10.935], [8.178, 8.204, 5.782], [9.353, 9.172, 11.13], [1.36, 10.481, 7.986], [1.685, 6.778, 5.588], [1.543, 1.925, 10.484], [6.31, 9.424, 9.389], [2.433, 5.448, 13.186], [8.206, 0.493, 6.072], [6.148, 6.028, 7.518], [8.424, 3.587, 11.973], [6.993, 0.261, 7.166], [2.268, 6.189, 10.617], [2.594, 9.411, 13.495], [1.627, 2.932, 8.116], [8.802, 3.104, 6.595], [10.228, 9.581, 9.828], [5.395, 8.51, 7.1], [6.852, 3.969, 9.021], [8.783, 2.897, 10.56], [4.479, 6.976, 9.601], [9.749, 0.4, 6.586], [2.838, 5.842, 6.242], [2.399, 1.94, 9.176], [8.172, 6.392, 10.675], [5.148, 4.795, 11.054], [6.639, 9.308, 7.835], [1.596, 1.596, 5.896], [9.867, 2.786, 14.689], [2.412, 4.269, 5.956], [6.69, 6.946, 11.0], [6.761, 1.467, 9.857], [9.667, 7.594, 5.592], [8.064, 9.692, 5.077], [2.887, 6.948, 9.259], [0.899, 9.18, 8.837], [7.376, 5.182, 8.087], [8.34, 6.015, 9.105], [9.521, 3.221, 13.107], [3.823, 1.444, 8.926], [5.014, 6.373, 22.089], [4.684, 8.122, 23.9], [3.536, 9.873, 23.474], [7.493, 4.623, 23.854], [9.52, 6.485, 16.836], [9.937, 8.126, 23.897], [7.536, 9.876, 21.894], [8.959, 1.451, 15.022], [0.872, 1.123, 22.368], [1.07, 7.87, 16.444], [6.128, 4.622, 22.376], [8.841, 8.115, 19.332], [3.538, 2.872, 23.472], [2.241, 4.628, 23.85], [3.512, 1.176, 20.04], [7.542, 6.367, 21.892], [6.282, 2.86, 18.201], [7.68, 9.876, 19.741], [5.012, 2.873, 22.081], [5.01, 9.876, 22.09], [10.263, 6.376, 22.084], [2.239, 1.123, 23.84], [9.936, 4.628, 23.901], [2.292, 10.011, 19.81], [3.909, 9.509, 18.857], [8.792, 6.373, 23.477], [6.127, 1.125, 22.379], [9.934, 1.119, 23.896], [8.79, 2.874, 23.482], [5.277, 8.506, 16.33], [2.286, 2.877, 21.888], [2.378, 2.932, 19.742], [4.991, 4.677, 18.464], [7.542, 2.873, 21.896], [1.019, 1.225, 20.201], [10.262, 2.877, 22.092], [1.027, 2.889, 18.049], [10.272, 1.22, 18.506], [10.256, 9.873, 22.079], [7.495, 8.123, 23.846], [10.086, 4.49, 17.547], [2.286, 9.87, 21.887], [2.291, 6.372, 21.888], [7.687, 2.908, 19.641], [7.664, 6.375, 19.755], [4.681, 1.127, 23.9], [5.271, 8.136, 18.265], [3.538, 6.372, 23.475], [3.598, 4.591, 19.979], [4.933, 1.103, 18.599], [2.285, 6.166, 19.821], [3.844, 6.702, 18.625], [1.121, 4.502, 20.336], [8.982, 2.719, 18.055], [0.877, 4.627, 22.373], [4.658, 4.738, 16.573], [2.243, 8.125, 23.844], [8.874, 1.036, 19.932], [1.361, 8.119, 20.126], [8.79, 9.872, 23.476], [7.492, 1.127, 23.855], [10.606, 8.01, 18.188], [6.368, 8.152, 20.22], [4.683, 4.619, 23.895], [0.876, 8.126, 22.369], [6.124, 8.124, 22.376], [6.421, 6.354, 18.227], [6.377, 9.984, 18.313], [6.446, 4.612, 20.227], [6.359, 1.177, 20.226], [0.93, 9.957, 18.327], [3.775, 2.857, 18.248], [8.972, 9.066, 15.012], [4.308, 0.755, 16.67], [1.582, 3.243, 12.33], [2.137, 8.096, 12.638], [0.787, 6.158, 18.543], [10.138, 9.454, 12.489], [8.426, -0.019, 15.832], [9.045, 10.349, 17.476], [5.175, 4.353, 14.031], [2.785, 3.142, 16.02], [5.008, 10.135, 15.479], [6.575, 2.923, 15.533], [4.274, 6.469, 14.914], [1.075, 5.154, 16.077], [6.734, 0.257, 15.675], [8.832, 4.86, 19.227], [5.343, 3.766, 12.442], [1.316, 9.724, 14.449], [5.48, 0.078, 11.676], [10.405, 8.762, 14.055]]}, "run_times": ["melt and quench of 2 cells with the learned potential PET-MAD, 64 runs (164 atoms): 3,518 to 6,139 s each on 4 vCPUs (AMD EPYC).", "r²SCAN relaxation, 128 runs (164 atoms): 112 to 991 s each on 16 vCPUs (AMD EPYC, Intel Xeon).", "HSE06 single point, 4 runs (164 atoms): 433 to 729 s each on 16 vCPUs (AMD EPYC, Intel Xeon)."]}